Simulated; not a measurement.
{"formula": "Bi2OS2", "space_group": "P4/nmm", "property": "point defect", "of": {"defect": "F on S's site", "site": ["S", "2c", 0.25, 0.25, 0.8129]}, "method": {"name": "HSE06 supercell at one k-point, with the atoms held where r²SCAN+rVV10 left them after a search in PBEsol, and corrected for its size", "program": "VASP 6.6.1, with our DFT code for the band gap and the permittivities, and pydefect 0.10.1 for the correction", "known_error": "Twenty donors' levels were 0.13 eV from measured ones on average, but the eight deeper than 0.1 eV were 0.3 off and the worst 1.2."}, "notes": ["A DX centre isn't ruled out, since the search has missed that deep state of charge −1 in other such donors. Only the nearest neighbours are listed, so longer bonds may be left out.", "A shallow level's depth isn't the hybrid's own, since the model takes its mass and permittivity from the study in r²SCAN.", "The remaining notes are on the crystal's structure and ground state.", "The ground state's two gaps alone don't show whether spin–orbit coupling has inverted the bands.", "Without spin–orbit coupling, the gap in r²SCAN+rVV10 of a compound of Pb, Bi or Po can be far wider than the real one, as it is in PbTe and Bi₂Te₃.", "With spin–orbit coupling a gap in r²SCAN+rVV10 is usually too narrow, unless the bands are inverted, so it needn't be nearer the real one than the gap without."], "caution": "Some of these results are doubtful; see the notes after them.", "structure": {"origin_choice": 2, "cell": {"a": 3.948, "c": 13.913}, "sites": [["Bi", "2c", 0.25, 0.25, 0.0898], ["Bi", "2c", 0.25, 0.25, 0.6331], ["O", "2a", 0.75, 0.25, 0], ["S", "2c", 0.25, 0.25, 0.3924], ["S", "2c", 0.25, 0.25, 0.8129]], "relaxed_in": "r²SCAN+rVV10", "starting_structure": "a calculated one from the Materials Project"}, "values": {"host_band_gap_eV": 1.28, "stable_charges": [1, 0], "transition_levels": [{"charges": "+1/0", "above_valence_band_eV": 1.28, "below_conduction_band_eV": 0.0, "kind": "shallow donor"}]}, "ground_state": {"method": "r²SCAN+rVV10", "program": "our DFT code", "energy_above_hull_meV_per_atom": 0, "magnetic_order": "none"}, "notes_on_the_results": {"notes": ["Charges from +1 to −1 were calculated, in a supercell of 80 atoms whose images lie 11.2 Å apart. There, at one mean-value k-point, away from Γ, VASP relaxed seven defect structures with PBEsol, and then, with r²SCAN+rVV10, the best at each charge that the defect held. A relaxation stops, often at its first step in the second functional, once it is predicted to gain under 4 meV more in the first or 8 meV in the second, and that gain is counted. One that runs out of steps may have up to 50 meV left. The size correction (after Kumagai and Oba) uses a static permittivity of 27 to over 200 by axis. Of two sites it is on the one that is lowest at a charge of +1, by 0.70 eV in PBEsol. Its other charges were started only there, and on another site its levels may differ.", "VASP then ran HSE06 on two of the defect's structures and on the perfect cell, with the atoms held. Those are the states that were stable in r²SCAN or might become so, and the hybrid hasn't tested any other charge. The valence-band top is the perfect cell's highest level, moved by r²SCAN's step from its k-point to the true top, and the gap of 1.3 eV is HSE06's by our DFT code. These values leave out spin–orbit coupling, which narrows the ground state's gap by 0.59 eV.", "As the Fermi level rises through the gap, the defect's charge goes from +1 to 0. (+1/0) is shallow: no deeper state of its electron was found, and a hydrogen-like model with a calculated band mass of 0.28 free-electron masses binds it by under 0.01 eV. No negative state was found to be stable in the gap.", "Counting from the valence-band top, the study from r²SCAN+rVV10's energies, in the same gap, has (+1/0) shallow, under 0.01 eV from the conduction-band bottom by a hydrogen-like model.", "At a charge of +1, it has 1 Bi at 2.18 Å, where S had 1 Bi at 2.50 Å, and lies 0.3 Å off the site.", "In HSE06 some of the charge is in a band at a charge of 0, so that state is left out.", "These further numbers aren't settled. A state at a charge of 0 isn't counted, since some of the charge is in a band. If it is counted, then by HSE06's own states, at +1 and 0, (+1/0) lies 0.57 eV inside the conduction band. The energy of so spread an electron depends on the cell. At its one k-point, the perfect crystal's lowest empty level lies 0.66 eV above the conduction-band bottom, and the electron gains up to 0.08 eV by exchange with itself."]}, "run_times": {"this_property": ["Our DFT code, r²SCAN single point, 2 runs (10 atoms): 5 s (50 k-points) and 6 s (196 k-points) on 4 vCPUs.", "Our DFT code, r²SCAN single point with band energies, 7 runs (10 atoms): from 5 s (50 k-points, bands at 7 k-points) to 9 s (50 k-points, bands at 10 k-points) on 4 vCPUs, summing to 52 s.", "Our DFT code, HSE06 single point with band energies (10 atoms, 98 k-points, bands at 2 k-points): 31 s on 16 vCPUs (AMD EPYC).", "Our DFT code, r²SCAN DFPT Γ-point phonons, permittivity and Born charges with their ground state (10 atoms, 128 k-points, 672-point k-mesh for the field's response in a reduced basis): 4.5 min on 16 vCPUs (AMD EPYC).", "Our DFT code, r²SCAN DFPT Γ-point phonons with their ground state (10 atoms, 400 k-points): 4.0 min on 16 vCPUs (AMD EPYC).", "pydefect, finite-size charge corrections, 7 runs: 2 to 5 s each on 4 vCPUs, summing to 26 s.", "Its runs, timed or not, include those on the perfect crystal, and the semilocal search for the defect's structures."]}}